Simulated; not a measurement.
{"formula": "Nb2Ru5GaB2", "space_group": "P4/mbm", "property": "a calculation that gave no result", "of": {"calculation": "a search for hops in a learned potential", "settings": {"ion": "Ru", "by": "vacancy"}}, "method": {"name": "a search for hops in a learned potential, for the crystal as relaxed in r²SCAN", "program": "UPET 0.3.1, and the DFT code"}, "structure": {"cell": {"a": 9.249, "c": 2.984}, "sites": [["Nb", "4g", 0.1762, 0.6762, 0], ["Ru", "2c", 0, 0.5, 0.5], ["Ru", "8j", 0.0695, 0.2153, 0.5], ["Ga", "2a", 0, 0, 0], ["B", "4g", 0.375, 0.875, 0]], "relaxed_in": "r²SCAN", "starting_structure": "a calculated one from the Alexandria database"}, "ground_state": {"method": "r²SCAN", "program": "dft", "energy_above_hull_meV_per_atom": 0, "magnetic_order": "none"}, "notes_on_the_results": {"notes": ["No barrier is given for Ru by vacancies, since the lowest path that was found between Ru's own sites needs a hop of 2.98 Å, while Ga's lie 2.57 Å from them, so that a cycle of jumps through those, which isn't tried, may be lower. So DFT had no sound path to calculate. The search ran in the learned potential PET-MAD, in a supercell of 60 atoms that repeats every 9.0 Å, with the crystal's lattice held. The vacancy and its saddles were then relaxed again in a cell of 240 atoms (15.8 Å), whose energies are given. The vacancy is lowest at Ru1. It is 0.43 eV higher at Ru2. Energies are counted from the vacancy's lowest form. The vacancy's lowest hops are one from Ru1 to Ru1, of 2.98 Å along c, with its saddle at 2.45 eV; one from Ru1 to Ru2, of 2.71 Å in the ab plane, at 2.83 eV; one from Ru2 to Ru2, of 2.98 Å along c, at 2.83 eV; one from Ru2 to Ru2, of 2.96 Å along ⟨210⟩, at 3.26 eV; one from Ru2 to Ru2, of 2.81 Å along ⟨110⟩, at 3.72 eV. Of 9 candidate hops, 5 were followed to a saddle. The search dropped 4 of the 9 beforehand, for lying over about 5 eV halfway or for sliding to another resting place. As the potential relaxes them, without DFT, the hops that it followed to a saddle cross the crystal along c at 2.45 eV, which fails a check and may be far off. That figure doesn't count as a value. Every barrier, place, length and energy here, but the perfect crystal's, comes from structures that the learned potential relaxed and DFT didn't. Within one search, any second potential only recalculates the energies, with no atom moved, and its figures aren't given here."]}, "run_times": {"this_calculation": ["The learned potential PET-MAD, relaxations and nudged elastic bands for a vacancy's hops, then single points of the smaller cell in PET-OMat (59 atoms, at least 5 paths, minima and saddles relaxed again with 239 atoms): 4.9 min on 16 vCPUs (Intel Xeon)."]}}